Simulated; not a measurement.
{"formula": "Zr2CoRu", "space_group": "P4/mmm", "property": "Bader charges", "method": {"name": "r²SCAN, with Bader's analysis of the density", "program": "our DFT code", "known_error": "In our tests on over 100 crystals, our DFT code's and VASP's mean charges of an element differed by 0.01 e in the median, and by about 0.3 e at most, in perchlorates, where our DFT code's match a calculation with all the electrons."}, "notes": ["A Bader charge is not an oxidation state: in a salt it's usually smaller, and in an alloy it also counts how the atoms share the space.", "Our own script averages the atoms' charges, and gives any maximum of the density on a bond between two like atoms of a non-metal or metalloid to those atoms.", "Electrons between the atoms, as in an electride, count as an atom's unless the density has a maximum there.", "The remaining notes are on the crystal's structure and ground state.", "r²SCAN puts the magnetic metals Cr, Fe and Co too low in energy beside many of their compounds, so one that has been made can seem unstable, most of all where that element is among its competing phases.", "r²SCAN can give a metal moments that are too large, or that the real one lacks, and can choose the wrong order."], "structure": {"cell": {"a": 3.235, "c": 6.475}, "sites": [["Zr", "2g", 0, 0, 0.2465], ["Co", "1c", 0.5, 0.5, 0], ["Ru", "1d", 0.5, 0.5, 0.5]], "relaxed_in": "r²SCAN", "starting_structure": "a calculated one from the Alexandria database"}, "values": {"mean_charges_e": {"Zr": 1.45, "Co": -1.27, "Ru": -1.63}, "mean_basin_volumes_Å3": {"Zr": 13.8, "Co": 18.4, "Ru": 21.9}}, "ground_state": {"method": "r²SCAN", "program": "our DFT code", "energy_above_hull_meV_per_atom": 11, "magnetic_order": "ferromagnetic"}, "run_times": {"this_property": ["Our DFT code, r²SCAN single point with Bader charges (4 atoms, 3,456 k-points, spin-polarised): 80 s on 4 vCPUs (AMD EPYC)."]}}